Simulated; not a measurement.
{"formula": "Y4Ag3Al", "space_group": "P4/mmm", "property": "orbital make-up of the electronic states", "method": {"name": "r²SCAN, with Löwdin's projections of the states", "program": "our DFT code", "known_error": "In our tests on 61 crystals, our DFT code and VASP agreed within 0.05 eV on a centre and 1 point on a share nine times in ten, but another choice of orbitals often changes a share by 10 to 60% of itself, and typically moves a centre by 0.1 eV, or by 0.3 for an early metal's d and 0.7 for a metal's p."}, "notes": ["Our DFT code projects the states on free atoms' orbitals, made orthogonal by Löwdin's method, and our own script averages over energy, so counts and shares are approximate.", "A shell's centre is the mean energy of the middle 80% of its filled states, over all its element's atoms, and its marks are the means around their 10% and 90% points. Its count includes its share of the bonds, so a formally empty shell has one too.", "Energies are from the Fermi level, and states are counted down to −12 eV, or −17 for Y 4d and Al 3p. A shell may have gaps between its marks, so its centre is a mean and needn't be a level. Weight in a distant band can pull a mark far out, and the centre too.", "Densities of states are of both spins, and are converged to about 5%, except beside narrow peaks and in dips. Those at the Fermi level are averaged over about 0.1 eV, so beside a steep edge they take in its tail.", "The rest of the states lies in shells that aren't named, such as most elements' outer s, or in no orbital, as between the atoms. Most metals' empty p shells aren't projected on, so their neighbours' counts and shares take in part of that weight.", "The d shell of Y is wide enough to take in part of the neighbours' states, so its weight in the filled states and at the Fermi level can be too high."], "values": {"filled_shells": {"Y 4d": {"electrons_per_atom": 2.1, "centre_eV": -1.95, "lower_mark_eV": -5.2, "upper_mark_eV": -0.3}, "Ag 4d": {"electrons_per_atom": 9.7, "centre_eV": -5.25, "lower_mark_eV": -5.6, "upper_mark_eV": -4.8}, "Al 3p": {"electrons_per_atom": 2.3, "centre_eV": -2.03, "lower_mark_eV": -4.7, "upper_mark_eV": -0.6}}, "states_at_the_fermi_level_per_eV_per_atom": 0.65, "mean_states_per_eV_per_atom_in_ranges_from_the_fermi_level": {"−1.5 to 0 eV": 0.6, "−0.3 to 0 eV": 0.56, "0 to 0.3 eV": 0.67, "0 to 1.5 eV": 0.86}, "shares_at_the_fermi_level_percent": {"Y 4d": 67, "Al 3p": 7, "Ag 4d": 4, "the rest": 22}, "states_at_the_fermi_level_per_eV_per_atom_of_its_element": {"Y 4d": 0.87, "Ag 4d": 0.072, "Al 3p": 0.38}}, "structure": {"cell": {"a": 3.608, "c": 14.619}, "sites": [["Y", "2g", 0, 0, 0.125], ["Y", "2g", 0, 0, 0.3747], ["Ag", "1c", 0.5, 0.5, 0], ["Ag", "2h", 0.5, 0.5, 0.2511], ["Al", "1d", 0.5, 0.5, 0.5]], "relaxed_in": "r²SCAN", "starting_structure": "a calculated one from the Alexandria database"}, "ground_state": {"method": "r²SCAN", "program": "our DFT code", "energy_above_hull_meV_per_atom": 6, "magnetic_order": "none"}, "notes_on_the_results": {"notes": ["Within 1.5 eV of the Fermi level the density of states, per eV and atom and averaged over about 0.1 eV, is highest (1.48) at +0.60 eV. It stays above half of that from +0.33 to +0.72 eV. Within 1.5 eV of the Fermi level it is lowest (0.33) at +0.90 eV."]}, "run_times": {"this_property": ["Our DFT code, r²SCAN single point with density of states (8 atoms, 300 k-points, 1,620-point k-mesh for the density of states): 15 s on 16 vCPUs (AMD EPYC)."]}}